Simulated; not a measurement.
{"formula": "NaCaB5O6(OH)6·5H2O", "space_group": "P-1", "property": "the elastic constants, and the bulk, shear and Young's moduli", "method": {"name": "small strains, starting from the crystal as relaxed in r²SCAN+D3", "program": "our DFT code", "run_in": "r²SCAN+D3", "as_run": ["Our DFT code strained the relaxed crystal, in r²SCAN+D3."], "in_general": "The cell is strained slightly along each independent direction, its atoms are relaxed, and the elastic constants are read from the stresses, in the ground state's own method and magnetic order. The moduli are Hill's means for a dense polycrystal at 0 K. They say how a perfect crystal gives at first, and nothing of when it yields or breaks. Our DFT code, VASP or ABINIT gives the forces and stresses, and our own scripts fit the constants to them. Outside our DFT code they also relax the atoms, and they correct VASP's stress for its cutoff."}, "notes": ["Our DFT code strained the relaxed crystal, in r²SCAN+D3."], "values": {"bulk_modulus_in_GPa": 43, "shear_modulus_in_GPa": 20, "Young's_modulus_in_GPa": 51}, "structure": {"cell": {"a": 6.572, "b": 8.679, "c": 12.678, "alpha": 105.41, "beta": 90.37, "gamma": 108.56}, "sites": [["Na", "2i", 0.2469, 0.4754, 0.0007], ["Ca", "2i", 0.3018, 0.1427, 0.5268], ["H", "2i", 0.0296, 0.7865, 0.5534], ["H", "2i", 0.0929, 0.5838, 0.8426], ["H", "2i", 0.0659, 0.0833, 0.7096], ["H", "2i", 0.0963, 0.0994, 0.919], ["H", "2i", 0.1253, 0.1454, 0.1088], ["H", "2i", 0.1159, 0.4002, 0.325], ["H", "2i", 0.1301, 0.8224, 0.8169], ["H", "2i", 0.1844, 0.4347, 0.632], ["H", "2i", 0.2964, 0.0748, 0.7308], ["H", "2i", 0.3353, 0.1875, 0.9724], ["H", "2i", 0.2894, 0.5776, 0.4814], ["H", "2i", 0.3238, 0.8033, 0.0905], ["H", "2i", 0.329, 0.7984, 0.9637], ["H", "2i", 0.4307, 0.5357, 0.6443], ["H", "2i", 0.394, 0.3608, 0.8023], ["H", "2i", 0.4926, 0.4451, 0.1797], ["B", "2i", 0.1018, 0.6485, 0.227], ["B", "2i", 0.22, 0.763, 0.4275], ["B", "2i", 0.2118, 0.1893, 0.2753], ["B", "2i", 0.3331, 0.9481, 0.2991], ["B", "2i", 0.4263, 0.824, 0.7704], ["O", "2i", 0.0035, 0.484, 0.8639], ["O", "2i", 0.0616, 0.1113, 0.1723], ["O", "2i", 0.0735, 0.8405, 0.4947], ["O", "2i", 0.0924, 0.6245, 0.3295], ["O", "2i", 0.1481, 0.317, 0.3537], ["O", "2i", 0.187, 0.1892, 0.9812], ["O", "2i", 0.2099, 0.7985, 0.2084], ["O", "2i", 0.2101, 0.0635, 0.3314], ["O", "2i", 0.2198, 0.1474, 0.713], ["O", "2i", 0.2394, 0.762, 0.8168], ["O", "2i", 0.3203, 0.432, 0.6024], ["O", "2i", 0.3372, 0.6988, 0.4936], ["O", "2i", 0.3813, 0.8965, 0.3937], ["O", "2i", 0.3936, 0.773, 0.0231], ["O", "2i", 0.4323, 0.2642, 0.2417], ["O", "2i", 0.4641, 0.9701, 0.7426], ["O", "2i", 0.4842, 0.4646, 0.8558]], "relaxed_in": "r²SCAN+D3", "starting_structure": "a measured one from the Crystallography Open Database"}, "notes_on_the_results": {"notes": ["Elastic constants in GPa (atoms relaxed under strains of about 1%, x along a and y in the plane of a and b): C₁₁ = 87.6, C₁₂ = 21.4, C₁₃ = 23.4, C₂₂ = 92.7, C₂₃ = 27.6, C₃₃ = 70.2, C₄₄ = 19.2, C₅₅ = 14.6, C₆₆ = 13.8, C₁₄ = 1.2, C₁₅ = 0.6, C₁₆ = 2.9, C₂₄ = −6.1, C₂₅ = 1.2, C₂₆ = 5.1, C₃₄ = −0.7, C₃₅ = 0.3, C₃₆ = 4.0, C₄₅ = 4.1, C₄₆ = 1.6, C₅₆ = −0.4.", "A polycrystal, by Hill's mean: bulk modulus 43.0 GPa, shear modulus 19.7 GPa, Young's modulus 51.3 GPa, Poisson's ratio 0.30."]}, "run_times": {"this_calculation": ["Our DFT code, r²SCAN+D3 relaxation in a fixed cell for the elastic constants, 13 runs (80 atoms, 30 k-points): from 24 s (1 step) to 1.9 min (7 steps) on 16 vCPUs, summing to 14 min."]}}